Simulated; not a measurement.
{"formula": "C14H12CoF2O6", "space_group": "P2_1/c", "property": "magnetic ground state among collinear orders", "method": {"name": "r²SCAN+rVV10", "program": "dft", "known_error": "On insulators without a U in our tests, it told rightly whether a magnet has a net moment or is an antiferromagnet in 124 of 135, missed measured ordered moments by 0.4 μB on average, and gave an order to 9 of 22 that really have none. Its competing phases and elements may have used any of our builds. Put on one zero, their energies agreed within 0.13 meV per atom in nine of ten, but about one magnetic run in fifty ended in another state."}, "notes": ["The moments are spins alone, and a site's is that within a sphere whose radius is about 0.4 of its atom's shortest bond.", "A label such as O3 counts that element's sites, in the structure's order.", "Without a U, the gap in r²SCAN+rVV10 of a compound with moments on an open d shell can be several times too narrow."], "caution": "Some of these results are doubtful; see the notes after them.", "structure": {"cell": {"a": 14.694, "b": 6.581, "c": 7.099, "beta": 100.21}, "sites": [["Co", "2a", 0, 0, 0], ["H", "4e", 0.0307, 0.1444, 0.401], ["H", "4e", 0.0737, 0.1312, 0.6192], ["H", "4e", 0.2071, 0.1212, 0.9128], ["H", "4e", 0.252, 0.0198, 0.392], ["H", "4e", 0.3717, 0.1694, 0.0774], ["H", "4e", 0.4158, 0.5285, 0.0645], ["C", "4e", 0.1251, 0.7327, 0.2856], ["C", "4e", 0.2208, 0.7022, 0.3894], ["C", "4e", 0.2536, 0.5072, 0.442], ["C", "4e", 0.2789, 0.63, 0.933], ["C", "4e", 0.3441, 0.4793, 0.5339], ["C", "4e", 0.3692, 0.6553, 0.0272], ["C", "4e", 0.3996, 0.6495, 0.5742], ["O", "4e", 0.0662, 0.2216, 0.5081], ["O", "4e", 0.0681, 0.5828, 0.2737], ["O", "4e", 0.1037, 0.5972, 0.7116], ["F", "4e", 0.4874, 0.6241, 0.6666]], "relaxed_in": "r²SCAN+rVV10", "starting_structure": "a measured one from the Crystallography Open Database"}, "values": {"magnetic_order": "ferromagnetic", "kind_of_order_is_decided_in_this_method": false, "net_moment_μB_per_formula_unit": 3.0, "magnetisation_T": 0.1, "site_moments_μB": {"Co": 2.58, "O3": 0.04}, "list_of_orders": [{"order": "spins opposed in none of the Co–Co pairs at 4.84 Å, none at 7.10 Å and all at 14.69 Å", "energy_meV_per_magnetic_atom": 0.0}, {"order": "parallel spins", "energy_meV_per_magnetic_atom": 0}, {"order": "spins opposed in half of the Co–Co pairs at 4.84 Å, all at 7.10 Å and none at 14.69 Å", "energy_meV_per_magnetic_atom": 0.6}, {"order": "spins opposed in half of the Co–Co pairs at 4.84 Å, all at 7.10 Å and all at 14.69 Å", "energy_meV_per_magnetic_atom": 0.6}, {"order": "spins opposed in all of the Co–Co pairs at 4.84 Å, none at 7.10 Å and all at 14.69 Å", "energy_meV_per_magnetic_atom": 1.4}]}, "ground_state": {"method": "r²SCAN+rVV10", "program": "dft", "energy_above_hull_meV_per_atom": 206}, "notes_on_the_results": {"notes": ["By their coarse meshes of k-points, the list's energies can be several meV off.", "The magnetic order is undecided, since the lowest states are too close to rank with confidence. One of them has opposed spins and no net moment, and the values are for another.", "This is the lowest state found from 11 collinear starts. The list's distances and energies, per Co, are from rougher runs with fewer k-points, on the structure relaxed from parallel spins. With the full k-points, and relaxed only where that promised a gain, the best other state lies within 0.1 meV per Co of it. In the rougher runs, an opposed order at +1.4 meV per Co has a gap in r²SCAN+rVV10 that is 0.15 eV wider than parallel spins'. The list leaves out further states, from +0.6 up."]}}